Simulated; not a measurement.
{"formula": "CaTiO3", "space_group": "Pnma", "property": "orbital make-up of the electronic states", "method": {"name": "r²SCAN, with Löwdin's projections of the states", "program": "our DFT code", "known_error": "In our tests on 61 crystals, our DFT code and VASP agreed within 0.05 eV on a centre and 1 point on a share nine times in ten, but another choice of orbitals often changes a share by 10 to 60% of itself, and typically moves a centre by 0.1 eV, or by 0.3 for an early metal's d and 0.7 for a metal's p."}, "notes": ["Our DFT code projects the states on free atoms' orbitals, made orthogonal by Löwdin's method, and our own script averages over energy, so counts and shares are approximate.", "A shell's centre is the mean energy of the middle 80% of its filled states, over all its element's atoms, and its marks are the means around their 10% and 90% points. Its count includes its share of the bonds, so a formally empty shell has one too.", "What a shell has below the lowest energy that is counted, as in the 2s bands of N, O and F, is left out, so its count can be short.", "Energies are from the valence-band top, and states are counted down to −12 eV. A shell may have gaps between its marks, so its centre is a mean and needn't be a level. Weight in a distant band can pull a mark far out, and the centre too.", "The shares of the highest filled and the lowest empty state are means over any states that are degenerate with them. Those within 0.3 eV can differ, since a flatter band nearby can outweigh that state.", "The rest of the states lies in shells that aren't named, such as most elements' outer s, or in no orbital, as between the atoms. Most metals' empty p shells aren't projected on, so their neighbours' counts and shares take in part of that weight.", "The empty d shell of Ca is projected on for the shares, and not for the counts.", "The d shell of Ca is wide enough to take in part of the neighbours' states, so its weight in the filled states can be too high.", "The remaining notes are on the crystal's structure and ground state.", "The gap in r²SCAN is typically 20 to 30% too narrow, by our tests."], "values": {"filled_shells": {"Ti 3d": {"electrons_per_atom": 2.0, "centre_eV": -3.01, "lower_mark_eV": -4.0, "upper_mark_eV": -1.3}, "O 2p": {"electrons_per_atom": 5.1, "centre_eV": -1.94, "lower_mark_eV": -3.8, "upper_mark_eV": -0.3}}, "shares_within_0.3_eV_of_the_valence_band_top_percent": {"O 2p": 95, "Ca 3d": 3, "Ti 3d": 1, "the rest": 2}, "shares_within_0.3_eV_of_the_conduction_band_bottom_percent": {"Ti 3d": 94, "O 2p": 4, "Ca 3d": 2}, "shares_of_the_highest_filled_state_percent": {"O 2p": 98, "Ca 3d": 1, "the rest": 1}, "shares_of_the_lowest_empty_state_percent": {"Ti 3d": 95, "O 2p": 3, "Ca 3d": 2}}, "structure": {"cell": {"a": 5.451, "b": 7.624, "c": 5.362}, "sites": [["Ca", "4c", 0.0419, 0.25, 0.4912], ["Ti", "4a", 0, 0, 0], ["O", "4c", 0.481, 0.25, 0.5768], ["O", "8d", 0.21, 0.5403, 0.7094]], "relaxed_in": "r²SCAN", "starting_structure": "a measured one from the Crystallography Open Database"}, "ground_state": {"method": "r²SCAN", "program": "our DFT code", "energy_above_hull_meV_per_atom": 0, "magnetic_order": "none"}, "run_times": {"this_property": ["Our DFT code, r²SCAN single point with density of states, 2 runs (20 atoms, 100 k-points, 880-point k-mesh for the density of states): 26 to 32 s each on 16 vCPUs (Intel Xeon).", "Of these, the runs added for the analysis of the shells used 8.5 vCPU-minutes.", "Of these, the runs added for the analysis of the band edges used 6.9 vCPU-minutes."]}}